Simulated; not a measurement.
{"series": "A free film of α-PbO₂-type (Pbcn) GeO2 with (001) faces, 6 layers of cations thick, in a 2×1 cell, at its crystal's own lattice, with n × (H2O taken up) on each face of the cell", "what_changes": "the number n", "about": "These values are gathered from the members' own records, and the series may have further members that aren't given here. A pair of members is compared in the methods that have both. The methods disagree on it if two put it in opposite orders, each by more than any stated margin, and it's otherwise too close to tell if one is within that margin. Signs are counted likewise. A percentage is null where the mean size is within the margin. Agreement between methods doesn't show that they're right.", "quantities": [{"quantity": "the mean surface energy of its two faces, against free H2O at 0 K, in J/m²", "methods_and_checks": ["Single points, in VASP unless another code is named, on r²SCAN+rVV10 structures that the learned potential PET-MAD searched, at 0 K with static nuclei. One-shot HSE06 is HSE06's energy and levels on r²SCAN+rVV10's orbitals, without self-consistency. r²SCAN+rVV10's adsorption energies of water, with no vibrations, against 10 heats measured on oxides' powders: 39% off on average (our mark is 25%), and 10 are too large in size; the changes between them are 59% off (mark 50%), and 26 of 33 go the right way. This missed our marks. r²SCAN+rVV10's adsorption energies of water and ammonia, with no vibrations, against 6 from thermal desorption off single faces of TiO2 and MgO: 24% off on average (our mark is 25%), and 5 are too large in size; the changes between them are 40% off (mark 50%), and 6 of 6 go the right way. This met our marks. r²SCAN+rVV10's surface energies with water, against 7 measured on powders: 62% off on average (our mark is 25%), and 0 are too large in size; the changes between them are 92% off (mark 50%), and 13 of 17 go the right way. This missed our marks. A search with twice the effort, from another seed, found a lower form, by over 0.02 J/m², in 3 of 34 films with an ending or moved ions that keep their phase. The largest gain was 0.09 J/m², or 8% of their mean surface energy. The records give the forms so found, but a film with no such start may have missed as much."], "members": [{"member": "n = 2", "r²SCAN+rVV10": 0.605, "r²SCAN": 0.445, "PBEsol": 0.312, "LDA": 0.287, "one-shot HSE06": 0.453}, {"member": "n = 5", "note": "Some of its molecules are on no cation, and its levels depend on how those are turned, so they aren't compared.", "r²SCAN+rVV10": -0.702, "r²SCAN": -0.695, "PBEsol": -0.864, "LDA": -1.392, "one-shot HSE06": -0.502}], "agreement": {"margin": 0.02, "all methods": {"on_each_member's_sign": {"agree": 2, "disagree": 0}, "on_each_pair's_order": {"agree": 1, "disagree": 0}}, "r²SCAN against r²SCAN+rVV10": {"on_each_member's_sign": {"agree": 2, "disagree": 0}, "on_each_pair's_order": {"agree": 1, "disagree": 0}, "mean_difference": -0.0765, "mean_absolute_difference_as_percent_of_the_mean_size": 12.8, "mean_absolute_difference_in_changes_between_members_as_percent_of_their_mean_size": 12.8}, "PBEsol against r²SCAN+rVV10": {"on_each_member's_sign": {"agree": 2, "disagree": 0}, "on_each_pair's_order": {"agree": 1, "disagree": 0}, "mean_difference": -0.228, "mean_absolute_difference_as_percent_of_the_mean_size": 34.8, "mean_absolute_difference_in_changes_between_members_as_percent_of_their_mean_size": 10.0}, "LDA against r²SCAN+rVV10": {"on_each_member's_sign": {"agree": 2, "disagree": 0}, "on_each_pair's_order": {"agree": 1, "disagree": 0}, "mean_difference": -0.504, "mean_absolute_difference_as_percent_of_the_mean_size": 77.1, "mean_absolute_difference_in_changes_between_members_as_percent_of_their_mean_size": 28.5}, "one-shot HSE06 against r²SCAN+rVV10": {"on_each_member's_sign": {"agree": 2, "disagree": 0}, "on_each_pair's_order": {"agree": 1, "disagree": 0}, "mean_difference": 0.024, "mean_absolute_difference_as_percent_of_the_mean_size": 26.9, "mean_absolute_difference_in_changes_between_members_as_percent_of_their_mean_size": 26.9}}}, {"quantity": "the film's energy over the compound's usual crystal, against free H2O at 0 K, in meV per cation", "methods_and_checks": ["Single points, in VASP unless another code is named, on r²SCAN+rVV10 structures that the learned potential PET-MAD searched, at 0 K with static nuclei. One-shot HSE06 is HSE06's energy and levels on r²SCAN+rVV10's orbitals, without self-consistency. r²SCAN+rVV10's adsorption energies of water, with no vibrations, against 10 heats measured on oxides' powders: 39% off on average (our mark is 25%), and 10 are too large in size; the changes between them are 59% off (mark 50%), and 26 of 33 go the right way. This missed our marks. r²SCAN+rVV10's adsorption energies of water and ammonia, with no vibrations, against 6 from thermal desorption off single faces of TiO2 and MgO: 24% off on average (our mark is 25%), and 5 are too large in size; the changes between them are 40% off (mark 50%), and 6 of 6 go the right way. This met our marks. r²SCAN+rVV10's surface energies with water, against 7 measured on powders: 62% off on average (our mark is 25%), and 0 are too large in size; the changes between them are 92% off (mark 50%), and 13 of 17 go the right way. This missed our marks. A search with twice the effort, from another seed, found a lower form, by over 0.02 J/m², in 3 of 34 films with an ending or moved ions that keep their phase. The largest gain was 0.09 J/m², or 8% of their mean surface energy. The records give the forms so found, but a film with no such start may have missed as much."], "members": [{"member": "n = 2", "r²SCAN+rVV10": 244.0, "r²SCAN": 214.8, "PBEsol": 172.4, "LDA": 159.7, "one-shot HSE06": 223.0}, {"member": "n = 5", "note": "Some of its molecules are on no cation, and its levels depend on how those are turned, so they aren't compared.", "r²SCAN+rVV10": -67.8, "r²SCAN": -56.9, "PBEsol": -107.9, "LDA": -240.5, "one-shot HSE06": -4.6}], "agreement": {"margin": 3.0, "all methods": {"on_each_member's_sign": {"agree": 2, "disagree": 0}, "on_each_pair's_order": {"agree": 1, "disagree": 0}}, "r²SCAN against r²SCAN+rVV10": {"on_each_member's_sign": {"agree": 2, "disagree": 0}, "on_each_pair's_order": {"agree": 1, "disagree": 0}, "mean_difference": -9.15, "mean_absolute_difference_as_percent_of_the_mean_size": 12.9, "mean_absolute_difference_in_changes_between_members_as_percent_of_their_mean_size": 12.9}, "PBEsol against r²SCAN+rVV10": {"on_each_member's_sign": {"agree": 2, "disagree": 0}, "on_each_pair's_order": {"agree": 1, "disagree": 0}, "mean_difference": -55.9, "mean_absolute_difference_as_percent_of_the_mean_size": 35.8, "mean_absolute_difference_in_changes_between_members_as_percent_of_their_mean_size": 10.1}, "LDA against r²SCAN+rVV10": {"on_each_member's_sign": {"agree": 2, "disagree": 0}, "on_each_pair's_order": {"agree": 1, "disagree": 0}, "mean_difference": -128.0, "mean_absolute_difference_as_percent_of_the_mean_size": 82.4, "mean_absolute_difference_in_changes_between_members_as_percent_of_their_mean_size": 28.4}, "one-shot HSE06 against r²SCAN+rVV10": {"on_each_member's_sign": {"agree": 2, "disagree": 0}, "on_each_pair's_order": {"agree": 1, "disagree": 0}, "mean_difference": 21.1, "mean_absolute_difference_as_percent_of_the_mean_size": 27.0, "mean_absolute_difference_in_changes_between_members_as_percent_of_their_mean_size": 27.0}}}, {"quantity": "the energy of the change from the bare film, against free H2O at 0 K, in eV for each (H2O taken up)", "methods_and_checks": ["Single points, in VASP unless another code is named, on r²SCAN+rVV10 structures that the learned potential PET-MAD searched, at 0 K with static nuclei. One-shot HSE06 is HSE06's energy and levels on r²SCAN+rVV10's orbitals, without self-consistency. r²SCAN+rVV10's adsorption energies of water, with no vibrations, against 10 heats measured on oxides' powders: 39% off on average (our mark is 25%), and 10 are too large in size; the changes between them are 59% off (mark 50%), and 26 of 33 go the right way. This missed our marks. r²SCAN+rVV10's adsorption energies of water and ammonia, with no vibrations, against 6 from thermal desorption off single faces of TiO2 and MgO: 24% off on average (our mark is 25%), and 5 are too large in size; the changes between them are 40% off (mark 50%), and 6 of 6 go the right way. This met our marks. r²SCAN+rVV10's surface energies with water, against 7 measured on powders: 62% off on average (our mark is 25%), and 0 are too large in size; the changes between them are 92% off (mark 50%), and 13 of 17 go the right way. This missed our marks. A search with twice the effort, from another seed, found a lower form, by over 0.02 J/m², in 3 of 34 films with an ending or moved ions that keep their phase. The largest gain was 0.09 J/m², or 8% of their mean surface energy. The records give the forms so found, but a film with no such start may have missed as much."], "members": [{"member": "n = 2", "r²SCAN+rVV10": -1.602, "r²SCAN": -1.399, "PBEsol": -1.311, "LDA": -1.835, "one-shot HSE06": -1.085}, {"member": "n = 5", "note": "Some of its molecules are on no cation, and its levels depend on how those are turned, so they aren't compared.", "r²SCAN+rVV10": -1.389, "r²SCAN": -1.211, "PBEsol": -1.197, "LDA": -1.694, "one-shot HSE06": -0.98}], "agreement": {"margin": 0.03, "all methods": {"on_each_member's_sign": {"agree": 2, "disagree": 0}, "on_each_pair's_order": {"agree": 1, "disagree": 0}}, "r²SCAN against r²SCAN+rVV10": {"on_each_member's_sign": {"agree": 2, "disagree": 0}, "on_each_pair's_order": {"agree": 1, "disagree": 0}, "mean_difference": 0.191, "mean_absolute_difference_as_percent_of_the_mean_size": 12.7, "mean_absolute_difference_in_changes_between_members_as_percent_of_their_mean_size": 11.7}, "PBEsol against r²SCAN+rVV10": {"on_each_member's_sign": {"agree": 2, "disagree": 0}, "on_each_pair's_order": {"agree": 1, "disagree": 0}, "mean_difference": 0.242, "mean_absolute_difference_as_percent_of_the_mean_size": 16.1, "mean_absolute_difference_in_changes_between_members_as_percent_of_their_mean_size": 46.5}, "LDA against r²SCAN+rVV10": {"on_each_member's_sign": {"agree": 2, "disagree": 0}, "on_each_pair's_order": {"agree": 1, "disagree": 0}, "mean_difference": -0.269, "mean_absolute_difference_as_percent_of_the_mean_size": 18.0, "mean_absolute_difference_in_changes_between_members_as_percent_of_their_mean_size": 33.8}, "one-shot HSE06 against r²SCAN+rVV10": {"on_each_member's_sign": {"agree": 2, "disagree": 0}, "on_each_pair's_order": {"agree": 1, "disagree": 0}, "mean_difference": 0.463, "mean_absolute_difference_as_percent_of_the_mean_size": 31.0, "mean_absolute_difference_in_changes_between_members_as_percent_of_their_mean_size": 50.7}}}, {"quantity": "the mean surface stress, in N/m", "methods_and_checks": ["Single points, in VASP unless another code is named, on r²SCAN+rVV10 structures that the learned potential PET-MAD searched, at 0 K with static nuclei. One-shot HSE06 is HSE06's energy and levels on r²SCAN+rVV10's orbitals, without self-consistency. It hasn't been checked against measurements. A search with twice the effort, from another seed, found a lower form, by over 0.02 J/m², in 3 of 34 films with an ending or moved ions that keep their phase. The largest gain was 0.09 J/m², or 8% of their mean surface energy. The records give the forms so found, but a film with no such start may have missed as much."], "members": [{"member": "n = 2", "r²SCAN+rVV10": 1.14}, {"member": "n = 5", "note": "Some of its molecules are on no cation, and its levels depend on how those are turned, so they aren't compared.", "r²SCAN+rVV10": -2.75}]}]}